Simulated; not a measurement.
{"formula": "Ca3Pb5Br16", "space_group": "Cm", "property": "relaxed structure and formation energy", "method": {"name": "r²SCAN+rVV10", "program": "dft"}, "notes": ["A learned potential took the relaxation's first steps, and DFT finished it. No distortion of lower symmetry was looked for, except any that an order of spins or orbitals brings, so the crystal may be unstable against one.", "The values with spin–orbit coupling rest on a further run, with no atom moved. All the others leave it out. In our tests on four compounds of Pb, formation energies lay 0.12 eV per atom below measured enthalpies on average without the coupling, and 0.03 below with it.", "The hull is built from a list of measured and predicted phases of these elements, in the same method. Most of those were relaxed by a learned potential and then loosely by DFT, which in a few left the potential's cell as it was.", "Without spin–orbit coupling, which lowers free atoms of Tl, Pb, Bi and Po, the cohesive energy is too high.", "A label such as Ca1 counts that element's sites, in the structure's order.", "The formation energy is relative to fcc Ca, fcc Pb and solid Br₂.", "Our list of phases has no other structure of this formula, so none was compared.", "Without spin–orbit coupling, the gap in r²SCAN+rVV10 of a halide of Tl or Pb is typically about 10% too narrow.", "With spin–orbit coupling a gap in r²SCAN+rVV10 is usually too narrow, so it needn't be nearer the real one than the gap without."], "values": {"formation_energy_eV_per_atom": -1.488, "energy_above_hull_meV_per_atom": 34, "cohesive_energy_eV_per_atom": 3.4, "band_gap_eV": 3.63, "gap_is_direct": false, "least_direct_gap_eV": 3.74, "density_g_per_cm3": 4.73, "volume_Å3_per_atom": 35.6, "magnetic_order": "none", "formation_energy_with_spin_orbit_eV_per_atom": -1.427, "band_gap_with_spin_orbit_eV": 2.94, "least_direct_gap_with_spin_orbit_eV": 3.1, "dimensions_of_bonding": 3, "is_polar": true, "nearest_neighbours_Å": {"Ca–Br": 2.88, "Pb–Br": 2.99}, "neighbours": {"Ca1 and Ca2": "6 Br at 2.88 to 2.91 Å [CaBr₆ octahedron, angles 84 to 95°]", "Pb1, Pb2, Pb3 and Pb4": "6 Br at 2.99 to 3.05 Å [PbBr₆ octahedron, angles 83 to 101°]", "Br1, Br3, Br5 and Br6": "2 Ca at 2.89 to 2.91 Å and 1 Pb at 3.02 to 3.05 Å", "Br2, Br8, Br9, Br10, Br11 and Br12": "1 Ca at 2.88 to 2.91 Å and 2 Pb at 3.00 to 3.05 Å", "Br4 and Br7": "3 Pb at 2.99 to 3.04 Å"}, "lowest_mixture_of_other_formulas": [{"formula": "PbBr2", "space_group": "Pnma", "share_of_atoms": 0.625, "formation_energy_eV_per_atom": -1.055, "structure_is_from": "the Materials Project"}, {"formula": "CaBr2", "space_group": "R-3m", "share_of_atoms": 0.375, "formation_energy_eV_per_atom": -2.298, "structure_is_from": "Alexandria"}], "energy_above_that_mixture_meV_per_atom": 34}, "structure": {"cell": {"a": 15.043, "b": 8.574, "c": 13.251, "beta": 90.47}, "sites": [["Ca", "2a", 0, 0, 0], ["Ca", "4b", 0.0832, 0.2508, 0.5029], ["Pb", "2a", 0.3337, 0, 0.4987], ["Pb", "2a", 0.5017, 0, 0.2368], ["Pb", "2a", 0.8361, 0, 0.7327], ["Pb", "4b", 0.2511, 0.2501, 0.0002], ["Br", "2a", 0.0109, 0, 0.6221], ["Br", "2a", 0.1588, 0, 0.8768], ["Br", "2a", 0.1592, 0, 0.3833], ["Br", "2a", 0.3215, 0, 0.1391], ["Br", "2a", 0.5053, 0, 0.6225], ["Br", "2a", 0.6586, 0, 0.3812], ["Br", "2a", 0.6721, 0, 0.8657], ["Br", "2a", 0.8429, 0, 0.1261], ["Br", "4b", 0.0854, 0.2333, 0.1239], ["Br", "4b", 0.241, 0.2369, 0.6274], ["Br", "4b", 0.419, 0.2621, 0.8735], ["Br", "4b", 0.4267, 0.2481, 0.3745]], "relaxed_in": "r²SCAN+rVV10", "before_relaxation": {"source": "a calculated one from the Alexandria database", "space_group": "Cm", "cell": {"a": 15.331, "b": 8.77, "c": 13.774, "beta": 90.36}, "sites": [["Ca", "2a", 0, 0, 0], ["Ca", "4b", 0.0835, 0.2513, 0.5026], ["Pb", "2a", 0.3342, 0, 0.5019], ["Pb", "2a", 0.5032, 0, 0.2382], ["Pb", "2a", 0.8367, 0, 0.7334], ["Pb", "4b", 0.2514, 0.2506, 0.0017], ["Br", "2a", 0.0076, 0, 0.6142], ["Br", "2a", 0.16, 0, 0.8843], ["Br", "2a", 0.1608, 0, 0.3906], ["Br", "2a", 0.3284, 0, 0.1295], ["Br", "2a", 0.5067, 0, 0.6171], ["Br", "2a", 0.6544, 0, 0.382], ["Br", "2a", 0.6791, 0, 0.868], ["Br", "2a", 0.8431, 0, 0.1205], ["Br", "4b", 0.0832, 0.2382, 0.1172], ["Br", "4b", 0.2427, 0.2442, 0.6201], ["Br", "4b", 0.416, 0.2708, 0.8748], ["Br", "4b", 0.4294, 0.2373, 0.3756]]}}, "notes_on_the_results": {"notes": ["Through its 6 Br, Ca1 shares edges with 5 Pb, and corners with 2 Pb. Through its 6 Br, Ca2 shares edges with 2 Ca and 3 Pb, and corners with 2 Pb. Through its 6 Br, each Pb shares edges with 1 to 4 Ca and 1 to 3 Pb, and corners with 0 to 4 Ca and 2 to 4 Pb (Pb–Br–Pb 123 to 126°).", "The CaBr₂ in the mixture lies 7 meV per atom below a measured form, which is in space group Pnnm (COD 4031227).", "No moments survive from a start with parallel spins.", "The band gap is indirect, from the zone-boundary point k = (0.5, 0.5, −0.5) to Γ. The least direct gap lies at the zone-boundary point k = (1, 0, 0). Here k is in the reciprocal axes of the conventional cell."], "on_the_method": {"known_error": "On compounds with a large volume per atom in our tests, it missed measured formation enthalpies by 0.06 eV per atom and volumes by 1.7% on average. Its competing phases and elements may have used any of our builds. Put on one zero, their energies agreed within 0.13 meV per atom in nine of ten, but about one magnetic run in fifty ended in another state."}}, "run_times": {"relaxation_and_ground_state": ["The learned potential PET-MAD, first guess at the structure, which DFT may not use (24 atoms): 10 s on 4 vCPUs (AMD EPYC).", "r²SCAN+rVV10 single point (24 atoms, 16 k-points, spin-polarised): 22 s on 16 vCPUs (Intel Xeon).", "r²SCAN+rVV10 single point (24 atoms, 9 k-points): 27 s on 4 vCPUs (Intel Xeon).", "r²SCAN+rVV10 relaxation, 2 runs (24 atoms): 19 s (48 k-points, 2 steps) and 31 s (16 k-points, 7 steps) on 16 vCPUs.", "r²SCAN+rVV10 single point with band energies, 2 runs (24 atoms, 18 k-points): 24 s (bands at 49 k-points) and 38 s (bands at 38 k-points) on 16 vCPUs.", "r²SCAN+rVV10+SOC single point with band energies, 2 runs (24 atoms, 9 k-points): 32 s (bands at 7 k-points) and 36 s (with a search for the band edges over many further k-points) on 16 vCPUs (Intel Xeon).", "Together these used 56 vCPU-minutes."]}}